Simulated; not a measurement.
{"formula": "Y7Mg2Co2", "space_group": "Imm2", "property": "orbital make-up of the electronic states", "method": {"name": "r²SCAN, with Löwdin's projections of the states", "program": "our DFT code", "known_error": "In our tests on 61 crystals, our DFT code and VASP agreed within 0.05 eV on a centre and 1 point on a share nine times in ten, but another choice of orbitals often changes a share by 10 to 60% of itself, and typically moves a centre by 0.1 eV, or by 0.3 for an early metal's d and 0.7 for a metal's p."}, "notes": ["Our DFT code projects the states on free atoms' orbitals, made orthogonal by Löwdin's method, and our own script averages over energy, so counts and shares are approximate.", "A shell's centre is the mean energy of the middle 80% of its filled states, over all its element's atoms, and its marks are the means around their 10% and 90% points. Its count includes its share of the bonds, so a formally empty shell has one too.", "Energies are from the Fermi level, and states are counted down to −12 eV, or −17 for Y 4d. A shell may have gaps between its marks, so its centre is a mean and needn't be a level. Weight in a distant band can pull a mark far out, and the centre too.", "Densities of states are of both spins, and are converged to about 5%, except beside narrow peaks and in dips. Those at the Fermi level are averaged over about 0.1 eV, so beside a steep edge they take in its tail.", "The rest of the states lies in shells that aren't named, such as most elements' outer s, or in no orbital, as between the atoms. Most metals' empty p shells aren't projected on, so their neighbours' counts and shares take in part of that weight.", "The d shell of Y is wide enough to take in part of the neighbours' states, so its weight in the filled states and at the Fermi level can be too high.", "The remaining notes are on the crystal's structure and ground state.", "r²SCAN puts the magnetic metals Cr, Fe and Co too low in energy beside many of their compounds, so one that has been made can seem unstable, most of all where that element is among its competing phases.", "r²SCAN can give a metal moments that are too large, or that the real one lacks, and can choose the wrong order."], "structure": {"cell": {"a": 3.578, "b": 17.261, "c": 9.778}, "sites": [["Y", "2a", 0, 0, 0], ["Y", "4d", 0, 0.1446, 0.4398], ["Y", "4d", 0, 0.3162, 0.6245], ["Y", "4d", 0, 0.3511, 0.2732], ["Mg", "2a", 0, 0, 0.6495], ["Mg", "2b", 0, 0.5, 0.786], ["Co", "4d", 0, 0.239, 0.9143]], "relaxed_in": "r²SCAN", "starting_structure": "a calculated one from the Alexandria database"}, "values": {"filled_shells": {"Y 4d": {"electrons_per_atom": 2.2, "centre_eV": -1.31, "lower_mark_eV": -2.8, "upper_mark_eV": -0.2}, "Co 3d": {"electrons_per_atom": 7.9, "centre_eV": -1.91, "lower_mark_eV": -2.7, "upper_mark_eV": -1.0}}, "states_at_the_fermi_level_per_eV_per_atom": 0.74, "mean_states_per_eV_per_atom_in_ranges_from_the_fermi_level": {"−1.5 to 0 eV": 1.01, "−0.3 to 0 eV": 0.79, "0 to 0.3 eV": 0.87, "0 to 1.5 eV": 1.08}, "shares_at_the_fermi_level_percent": {"Y 4d": 72, "Co 3d": 6, "the rest": 22}, "states_at_the_fermi_level_per_eV_per_atom_of_its_element": {"Y 4d": 0.83, "Co 3d": 0.25}}, "ground_state": {"method": "r²SCAN", "program": "our DFT code", "energy_above_hull_meV_per_atom": 81, "magnetic_order": "antiferromagnetic"}, "notes_on_the_results": {"notes": ["Within 1.5 eV of the Fermi level the density of states, per eV and atom and averaged over about 0.1 eV, is highest (1.38) at the lower end of that range. Within 1.5 eV of the Fermi level it is lowest (0.68) at −0.10 eV."]}, "run_times": {"this_property": ["Our DFT code, r²SCAN single point with density of states (22 atoms, 10×10×10 k-mesh, 19×19×19 k-mesh for the density of states, spin-polarised): 66 min on 32 vCPUs (AMD EPYC)."]}}